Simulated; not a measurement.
{"series": "A radical breaks one of a surface atom's bonds (the etchant: H; the surface: Si(111), with one H on each top Si atom; the site: 1; the bond: to *Si (a back bond); the atom's bonds to the solid: 1; the atom that the radical attacks: the reacting one; the added atom: Si)", "what_changes": "the atom's end groups", "about": "These values are gathered from the members' own records, and the series may have further members that aren't given here. A pair of members is compared in the methods that have both. The methods disagree on it if two put it in opposite orders, each by more than any stated margin, and it's otherwise too close to tell if one is within that margin. Signs are counted likewise. A percentage is null where the mean size is within the margin. Agreement between methods doesn't show that they're right.", "quantities": [{"quantity": "the largest rise on the whole way from the reactants to the products, any desorption included, in eV", "methods_and_checks": ["Plane-wave PAW DFT on slabs in the DFT code, with no zero-point terms. A learned potential proposed the structures, r²SCAN+rVV10 converged them, and any other method is a single point on those. For five abstractions of H from silanes and germane by H or Br atoms in the gas, whose measured activation energies are 0.03 to 0.22 eV, r²SCAN+rVV10 and HSE06-D3(BJ) gave no barrier, and CCSD(T) on r²SCAN+rVV10's paths was 67% too low, so all missed our mark. The highest step of one atom's removal didn't predict the measured activation energies of eight whole etches of Si and SiO₂, and missed our mark. Three of those, all by halogens or their atoms, had a stage for which no path to a stable product was found, and the other five were off by 0.8 eV on average (about 80%). RPBE has no dispersion term, so can put a state that dispersion binds, as it does a large adsorbed molecule, far too high. The methods' agreement is therefore also counted without it. A value “on a cluster” is a hybrid's on the slab, corrected to the named method on a cluster that is cut from it, and so isn't independent of that hybrid's."], "members": [{"member": "Cl₃", "note": "No saddle was found. Its own record lists a doubt. Its path was found by leading the etchant in along one line, and a free one may react elsewhere first.", "r²SCAN+rVV10": 0.29, "CCSD(T) on a cluster": 0.38, "HSE06-D3(BJ)": 0.47, "rev-vdW-DF2": 0.31, "RPBE": 0.0, "ωB97M-V on a cluster": 0.4}, {"member": "F₃", "note": "No saddle was found. Its own record lists a doubt. Its path was found by leading the etchant in along one line, and a free one may react elsewhere first.", "r²SCAN+rVV10": 0.2, "CCSD(T) on a cluster": 0.21, "HSE06-D3(BJ)": 0.28, "rev-vdW-DF2": 0.2, "RPBE": 0.0, "ωB97M-V on a cluster": 0.23}, {"member": "H(OH)₂", "note": "No saddle was found. Its own record lists a doubt. A search for the etchant's first reaction there has a record of its own. Its path was found by leading the etchant in along one line, and a free one may react elsewhere first.", "r²SCAN+rVV10": 0.29, "CCSD(T) on a cluster": 0.3, "HSE06-D3(BJ)": 0.38, "rev-vdW-DF2": 0.29, "RPBE": 0.0, "ωB97M-V on a cluster": 0.34}, {"member": "HCl₂", "note": "No saddle was found. Its own record lists a doubt. Its path was found by leading the etchant in along one line, and a free one may react elsewhere first.", "r²SCAN+rVV10": 0.27, "CCSD(T) on a cluster": 0.34, "HSE06-D3(BJ)": 0.43, "rev-vdW-DF2": 0.29, "RPBE": 0.0, "ωB97M-V on a cluster": 0.36}, {"member": "HF₂", "note": "No saddle was found. Its own record lists a doubt. Its path was found by leading the etchant in along one line, and a free one may react elsewhere first.", "r²SCAN+rVV10": 0.2, "CCSD(T) on a cluster": 0.22, "HSE06-D3(BJ)": 0.29, "rev-vdW-DF2": 0.2, "RPBE": 0.0, "ωB97M-V on a cluster": 0.24}, {"member": "H₂Cl", "note": "No saddle was found. Its own record lists a doubt.", "r²SCAN+rVV10": 0.24, "CCSD(T) on a cluster": 0.31, "HSE06-D3(BJ)": 0.38, "rev-vdW-DF2": 0.27, "RPBE": 0.04, "ωB97M-V on a cluster": 0.33}, {"member": "I₃", "note": "A path with no barrier was found. The rise from the adsorbed complex is unknown. Its path was found by leading the etchant in along one line, and a free one may react elsewhere first."}], "agreement": {"margin": 0.03, "all methods but CCSD(T) on a cluster and RPBE and ωB97M-V on a cluster": {"on_each_member's_sign": {"agree": 6, "disagree": 0}, "on_each_pair's_order": {"agree": 9, "disagree": 0, "too_close_to_tell": 6}}, "all methods": {"on_each_member's_sign": {"agree": 1, "disagree": 0, "too_close_to_tell": 5}, "on_each_pair's_order": {"agree": 2, "disagree": 3, "too_close_to_tell": 10}}, "HSE06-D3(BJ) against r²SCAN+rVV10": {"on_each_member's_sign": {"agree": 6, "disagree": 0}, "on_each_pair's_order": {"agree": 9, "disagree": 0, "too_close_to_tell": 6}, "mean_difference": 0.123, "mean_absolute_difference_as_percent_of_the_mean_size": 49.7, "mean_absolute_difference_in_changes_between_members_as_percent_of_their_mean_size": 101.3}, "rev-vdW-DF2 against r²SCAN+rVV10": {"on_each_member's_sign": {"agree": 6, "disagree": 0}, "on_each_pair's_order": {"agree": 9, "disagree": 0, "too_close_to_tell": 6}, "mean_difference": 0.0117, "mean_absolute_difference_as_percent_of_the_mean_size": 4.7, "mean_absolute_difference_in_changes_between_members_as_percent_of_their_mean_size": 30.7}, "CCSD(T) on a cluster against r²SCAN+rVV10": {"on_each_member's_sign": {"agree": 6, "disagree": 0}, "on_each_pair's_order": {"agree": 9, "disagree": 0, "too_close_to_tell": 6}, "mean_difference": 0.045, "mean_absolute_difference_as_percent_of_the_mean_size": 18.1, "mean_absolute_difference_in_changes_between_members_as_percent_of_their_mean_size": 84.0}, "RPBE against r²SCAN+rVV10": {"on_each_member's_sign": {"agree": 1, "disagree": 0, "too_close_to_tell": 5}, "on_each_pair's_order": {"agree": 2, "disagree": 2, "too_close_to_tell": 11}, "mean_difference": -0.242, "mean_absolute_difference_as_percent_of_the_mean_size": 97.3, "mean_absolute_difference_in_changes_between_members_as_percent_of_their_mean_size": 105.3}, "ωB97M-V on a cluster against r²SCAN+rVV10": {"on_each_member's_sign": {"agree": 6, "disagree": 0}, "on_each_pair's_order": {"agree": 9, "disagree": 0, "too_close_to_tell": 6}, "mean_difference": 0.0683, "mean_absolute_difference_as_percent_of_the_mean_size": 27.5, "mean_absolute_difference_in_changes_between_members_as_percent_of_their_mean_size": 78.7}}}, {"quantity": "the reaction energy, in eV", "methods_and_checks": ["Plane-wave PAW DFT on slabs in the DFT code, with no zero-point terms. A learned potential proposed the structures, r²SCAN+rVV10 converged them, and any other method is a single point on those. For five abstractions of H from silanes and germane by H or Br atoms in the gas, whose measured activation energies are 0.03 to 0.22 eV, r²SCAN+rVV10 and HSE06-D3(BJ) gave no barrier, and CCSD(T) on r²SCAN+rVV10's paths was 67% too low, so all missed our mark. The highest step of one atom's removal didn't predict the measured activation energies of eight whole etches of Si and SiO₂, and missed our mark. Three of those, all by halogens or their atoms, had a stage for which no path to a stable product was found, and the other five were off by 0.8 eV on average (about 80%). RPBE has no dispersion term, so can put a state that dispersion binds, as it does a large adsorbed molecule, far too high. The methods' agreement is therefore also counted without it. A value “on a cluster” is a hybrid's on the slab, corrected to the named method on a cluster that is cut from it, and so isn't independent of that hybrid's."], "members": [{"member": "Cl₃", "note": "Its own record lists a doubt.", "r²SCAN+rVV10": -0.9, "CCSD(T) on a cluster": -0.76, "HSE06-D3(BJ)": -0.59, "rev-vdW-DF2": -0.92, "RPBE": -1.58, "ωB97M-V on a cluster": -0.73}, {"member": "F₃", "note": "Its own record lists a doubt.", "r²SCAN+rVV10": -1.05, "CCSD(T) on a cluster": -1.06, "HSE06-D3(BJ)": -0.89, "rev-vdW-DF2": -1.12, "RPBE": -1.39, "ωB97M-V on a cluster": -0.99}, {"member": "H(OH)₂", "note": "Its own record lists a doubt. A search for the etchant's first reaction there has a record of its own.", "r²SCAN+rVV10": -0.99, "CCSD(T) on a cluster": -0.95, "HSE06-D3(BJ)": -0.8, "rev-vdW-DF2": -1.05, "RPBE": -1.42, "ωB97M-V on a cluster": -0.92}, {"member": "HCl₂", "note": "Its own record lists a doubt.", "r²SCAN+rVV10": -0.94, "CCSD(T) on a cluster": -0.83, "HSE06-D3(BJ)": -0.67, "rev-vdW-DF2": -0.98, "RPBE": -1.47, "ωB97M-V on a cluster": -0.81}, {"member": "HF₂", "note": "Its own record lists a doubt.", "r²SCAN+rVV10": -1.07, "CCSD(T) on a cluster": -1.06, "HSE06-D3(BJ)": -0.9, "rev-vdW-DF2": -1.14, "RPBE": -1.38, "ωB97M-V on a cluster": -1.01}, {"member": "H₂Cl", "note": "Its own record lists a doubt.", "r²SCAN+rVV10": -0.96, "CCSD(T) on a cluster": -0.88, "HSE06-D3(BJ)": -0.72, "rev-vdW-DF2": -1.01, "RPBE": -1.36, "ωB97M-V on a cluster": -0.86}, {"member": "I₃", "note": "Its own record lists a doubt.", "r²SCAN+rVV10": -0.89, "CCSD(T) on a cluster": -0.55, "HSE06-D3(BJ)": -0.37, "rev-vdW-DF2": -0.88, "RPBE": -1.79, "ωB97M-V on a cluster": -0.56}], "agreement": {"margin": 0.03, "all methods but CCSD(T) on a cluster and RPBE and ωB97M-V on a cluster": {"on_each_member's_sign": {"agree": 7, "disagree": 0}, "on_each_pair's_order": {"agree": 17, "disagree": 0, "too_close_to_tell": 4}}, "all methods": {"on_each_member's_sign": {"agree": 7, "disagree": 0}, "on_each_pair's_order": {"agree": 0, "disagree": 16, "too_close_to_tell": 5}}, "HSE06-D3(BJ) against r²SCAN+rVV10": {"on_each_member's_sign": {"agree": 7, "disagree": 0}, "on_each_pair's_order": {"agree": 17, "disagree": 0, "too_close_to_tell": 4}, "mean_difference": 0.266, "mean_absolute_difference_as_percent_of_the_mean_size": 27.4, "mean_absolute_difference_in_changes_between_members_as_percent_of_their_mean_size": 161.8}, "rev-vdW-DF2 against r²SCAN+rVV10": {"on_each_member's_sign": {"agree": 7, "disagree": 0}, "on_each_pair's_order": {"agree": 17, "disagree": 0, "too_close_to_tell": 4}, "mean_difference": -0.0429, "mean_absolute_difference_as_percent_of_the_mean_size": 4.7, "mean_absolute_difference_in_changes_between_members_as_percent_of_their_mean_size": 40.4}, "CCSD(T) on a cluster against r²SCAN+rVV10": {"on_each_member's_sign": {"agree": 7, "disagree": 0}, "on_each_pair's_order": {"agree": 17, "disagree": 0, "too_close_to_tell": 4}, "mean_difference": 0.101, "mean_absolute_difference_as_percent_of_the_mean_size": 10.7, "mean_absolute_difference_in_changes_between_members_as_percent_of_their_mean_size": 155.1}, "RPBE against r²SCAN+rVV10": {"on_each_member's_sign": {"agree": 7, "disagree": 0}, "on_each_pair's_order": {"agree": 0, "disagree": 14, "too_close_to_tell": 7}, "mean_difference": -0.513, "mean_absolute_difference_as_percent_of_the_mean_size": 52.8, "mean_absolute_difference_in_changes_between_members_as_percent_of_their_mean_size": 289.9}, "ωB97M-V on a cluster against r²SCAN+rVV10": {"on_each_member's_sign": {"agree": 7, "disagree": 0}, "on_each_pair's_order": {"agree": 17, "disagree": 0, "too_close_to_tell": 4}, "mean_difference": 0.131, "mean_absolute_difference_as_percent_of_the_mean_size": 13.5, "mean_absolute_difference_in_changes_between_members_as_percent_of_their_mean_size": 122.5}}}, {"quantity": "the adsorption energy, in eV", "methods_and_checks": ["Plane-wave PAW DFT on slabs in the DFT code, with no zero-point terms. A learned potential proposed the structures, r²SCAN+rVV10 converged them, and any other method is a single point on those. For five abstractions of H from silanes and germane by H or Br atoms in the gas, whose measured activation energies are 0.03 to 0.22 eV, r²SCAN+rVV10 and HSE06-D3(BJ) gave no barrier, and CCSD(T) on r²SCAN+rVV10's paths was 67% too low, so all missed our mark. The highest step of one atom's removal didn't predict the measured activation energies of eight whole etches of Si and SiO₂, and missed our mark. Three of those, all by halogens or their atoms, had a stage for which no path to a stable product was found, and the other five were off by 0.8 eV on average (about 80%). RPBE has no dispersion term, so can put a state that dispersion binds, as it does a large adsorbed molecule, far too high. The methods' agreement is therefore also counted without it. A value “on a cluster” is a hybrid's on the slab, corrected to the named method on a cluster that is cut from it, and so isn't independent of that hybrid's."], "members": [{"member": "H₂Cl", "note": "Its own record lists a doubt.", "r²SCAN+rVV10": -0.05, "CCSD(T) on a cluster": 0.0, "HSE06-D3(BJ)": -0.02, "rev-vdW-DF2": -0.04, "RPBE": 0.04, "ωB97M-V on a cluster": 0.04}, {"member": "I₃", "note": "Its own record lists a doubt.", "r²SCAN+rVV10": -0.09, "CCSD(T) on a cluster": 0.01, "HSE06-D3(BJ)": -0.02, "rev-vdW-DF2": -0.08, "RPBE": 0.07, "ωB97M-V on a cluster": 0.05}], "agreement": {"margin": 0.03, "all methods but CCSD(T) on a cluster and RPBE and ωB97M-V on a cluster": {"on_each_member's_sign": {"agree": 0, "disagree": 0, "too_close_to_tell": 2}, "on_each_pair's_order": {"agree": 0, "disagree": 0, "too_close_to_tell": 1}}, "all methods": {"on_each_member's_sign": {"agree": 0, "disagree": 2}, "on_each_pair's_order": {"agree": 0, "disagree": 0, "too_close_to_tell": 1}}, "HSE06-D3(BJ) against r²SCAN+rVV10": {"on_each_member's_sign": {"agree": 0, "disagree": 0, "too_close_to_tell": 2}, "on_each_pair's_order": {"agree": 0, "disagree": 0, "too_close_to_tell": 1}, "mean_difference": 0.05, "mean_absolute_difference_as_percent_of_the_mean_size": 71.4, "mean_absolute_difference_in_changes_between_members_as_percent_of_their_mean_size": 100.0}, "rev-vdW-DF2 against r²SCAN+rVV10": {"on_each_member's_sign": {"agree": 2, "disagree": 0}, "on_each_pair's_order": {"agree": 1, "disagree": 0}, "mean_difference": 0.01, "mean_absolute_difference_as_percent_of_the_mean_size": 14.3, "mean_absolute_difference_in_changes_between_members_as_percent_of_their_mean_size": 0.0}, "CCSD(T) on a cluster against r²SCAN+rVV10": {"on_each_member's_sign": {"agree": 0, "disagree": 0, "too_close_to_tell": 2}, "on_each_pair's_order": {"agree": 0, "disagree": 0, "too_close_to_tell": 1}, "mean_difference": 0.075, "mean_absolute_difference_as_percent_of_the_mean_size": 107.1, "mean_absolute_difference_in_changes_between_members_as_percent_of_their_mean_size": 125.0}, "RPBE against r²SCAN+rVV10": {"on_each_member's_sign": {"agree": 0, "disagree": 2}, "on_each_pair's_order": {"agree": 0, "disagree": 0, "too_close_to_tell": 1}, "mean_difference": 0.125, "mean_absolute_difference_as_percent_of_the_mean_size": 178.6, "mean_absolute_difference_in_changes_between_members_as_percent_of_their_mean_size": 175.0}, "ωB97M-V on a cluster against r²SCAN+rVV10": {"on_each_member's_sign": {"agree": 0, "disagree": 2}, "on_each_pair's_order": {"agree": 0, "disagree": 0, "too_close_to_tell": 1}, "mean_difference": 0.115, "mean_absolute_difference_as_percent_of_the_mean_size": 164.3, "mean_absolute_difference_in_changes_between_members_as_percent_of_their_mean_size": 125.0}}}]}